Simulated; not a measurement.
{"property": "core-level binding energies and their shifts (XPS)", "surface": "bare Cu(111)", "species": "TiBr4 (titanium tetrabromide), adsorbed whole. Its Ti is bonded to 3 Cu of the surface; 2 of its Br are each bonded to 1 Cu of the surface; 2 of its Br are each bonded to 2 Cu of the surface.", "structure_from": "r²SCAN+rVV10 in our DFT code relaxed it, after a search with a learned potential. It's the lowest structure found in which the adsorbate stays whole, and its reactions, which may lead lower, weren't searched for. In that functional it lies at -1.97 eV from the clean slab and the free adsorbate.", "series": ["Core levels after adsorption of compounds of Ti on bare Cu(111), changing the ligands", "Core levels after adsorption of the compounds MBr4 on bare Cu(111), changing the central atom M", "Core levels after adsorption of TiBr4 on the close-packed faces of bare metals, changing the metal", "Core levels after adsorption of TiBr4 on the metals, nitrides and oxides that meet in selective deposition, changing the surface"], "slab": "The slab was cut from the bulk crystal, with 4 atomic layers. The lowest 2 are held at the bulk's places. Here its cell has 64 Cu, Ti and 4 Br in all, on 0.88 nm², which makes 1.14 of the added species per nm².", "definition": "A binding energy is the energy that takes one electron out of that atom's core shell, with the other electrons relaxed and the nuclei held, as in the main line of an X-ray photoelectron spectrum (XPS). It counts from the Fermi level. For a shift from a gas, the clean face's work function is added. A shift is this line less the other, so that a positive one is a higher binding energy. Its initial-state part is the change in the depth of the shell's Kohn–Sham level without a hole, and its final-state part is the rest, which is negative where the hole is better screened. Satellites, multiplets and vibrations are left out.", "method": "Plane-wave PAW DFT in VASP 6.6.1, in r²SCAN, RPBE and PBEsol, all on that one structure, with a cutoff of 450 eV, real-space projectors, Gaussian smearing of 0.15 eV, a shifted 4×4 mesh, and the Coulomb kernel cut off across the vacuum. The PAW files are Cu, Ti_sv and Br_GW. Each energy is the difference of two self-consistent total energies, with and without the hole (ΔSCF). The hole is spherical and has no spin, and the rest of the core is frozen. The runs have no spin. The electron goes to the Fermi level. Our own classical correction, for a charge and its mirror image with the calculated dipole, takes out the repulsion of the hole's periodic images. Charges are Bader's, from critic2, and count the hole's own. They're only a rough guide to a shift, since a hole makes its atom's basin swell, and the border between two atoms of one element moves easily. So a species' gain of Bader electrons overstates what the hole draws from the slab, most of all where its atom is bonded to the surface. A bond here is a distance within about 0.4 Å of the sum of two covalent radii.", "scale": "The calculation gives only differences, so each functional is made to match one measured line of each element, which no shift depends on: Ti 2p3/2 at 453.8 eV from the Fermi level in titanium (as given by the X-Ray Data Booklet); Br 3d5/2 at 77.36 eV in HBr gas (as given by Beach, 1985); Cu 2p3/2 at 932.7 eV from the Fermi level in copper (as given by the X-Ray Data Booklet).", "known_errors": "Our lab check was on faces of metals, clean and with atoms or small molecules. r²SCAN missed 19 measured shifts of the substrate's own top atoms by 0.07 eV on average, or 20% of their mean size (RPBE by 0.06 eV and PBEsol by 0.06 eV), and by 0.1 at most, and had the right sign in 15 of the 15 of 0.2 eV or more. It missed 34 binding energies by 0.20 eV on average, or 0.05% (RPBE by 0.26 eV and PBEsol by 0.27 eV), and by 0.7 at most. In a change of those from one species or surface to another it missed by 0.29 eV, or 23% of the changes' mean size. That met our own marks. It had no case like this one, with such a species on this sort of substrate, so these values' errors may be larger. A transition metal's own line in a compound is less sure: r²SCAN missed 6 measured shifts of Ti, Cr, Fe and Co between gases by 0.45 eV on average, or 18% (HSE06 by 0.30 eV). The scale of Ti is set in a metallic crystal, and carries over to other materials less well. On such scales r²SCAN's binding energies of gases were off from measurements by -0.1 to +0.1 eV for Sn, -1.2 to -0.3 eV for Ti, -1.1 to -0.3 eV for Cr, +0.3 to +0.4 eV for Fe and +0.2 to +0.9 eV for Co (at most 0.3%), and no other element was tested. A distance between such a line and another element's has that error too, and shifts between like compounds should be surer. On the molecules by which we chose the PAW files, r²SCAN's shifts differed on average from those of all-electron PySCF, whose whole core relaxes, by 0.09 eV for Ti (3%; 3 molecules; 0.10 eV in the final-state part alone), 0.08 eV for Br (3%; 4 molecules; 0.01 eV in the final-state part alone) and 0.09 eV for Cu (16%; 3 molecules; 0.10 eV in the final-state part alone). In tests on Al, Cu or Ru, a line moved by 0.02 eV on average and 0.07 at most with the holes twice as far apart, at the same coverage (6 holes, in PBEsol); by 0.01 eV on average and 0.02 at most with a finer k-mesh (6 holes, in PBEsol); by 0.04 eV on average and 0.14 at most with a cutoff of 600 eV and exact projectors (6 holes, in r²SCAN). At the top of a tall species the holes' distance moved one by 0.11 eV. No thicker slab of a metal was tested. No shift of a surface species from a free molecule was checked against measurements, and such a one also has the error of the face's vacuum level. The lines are for this coverage, and include the field of the species in the other cells. In three PBEsol tests outside metals, a quarter of the coverage moved a line by 0.14 to 0.37 eV, or 14 to 27% of the species' change to the vacuum level. A line also depends on its structure: bonds 0.02 Å shorter moved one molecule's Hf 4f by 0.22 eV.", "substrate": {"about": "Its own lines are of a hole in a supercell of 64 atoms of the bulk crystal, at the slab's calculated lattice. The scales' crystals have lattices of their own, so even a pure metal's line can differ a little from the one that sets its scale.", "binding_energy_eV": {"Cu 2p3/2": {"r²SCAN": 932.8, "RPBE": 932.81, "PBEsol": 932.81}}, "clean_face's_work_function_eV": {"r²SCAN": 4.85, "RPBE": 4.61, "PBEsol": 4.92}, "work_function_with_the_species_in_r²SCAN_eV": 4.77}, "lines": [{"line": "Ti 2p3/2", "atom": "Ti1", "which_is": "Ti in TiBr4, bonded to 4 Br, and to 3 Cu of the surface", "atoms_like_it_with_itself": 1, "bond_lengths_ang": {"Br": [2.5, 2.5, 2.56, 2.56], "surface Cu": [2.32, 3.19, 3.19]}, "height_over_the_clean_face's_outermost_heavy_atom_ang": 2.1, "doubt": "So cases with and without spin compare poorly.", "binding_energy_eV": {"RPBE": 454.78, "PBEsol": 454.79}, "shifts": [{"from": "free TiBr4's Ti bonded to 4 Br", "eV": {"RPBE": -4.35, "PBEsol": -4.04}, "initial-state_part_in_r²SCAN_eV": -0.93, "final-state_part_in_r²SCAN_eV": -3.47}], "in_r²SCAN": {"bader_charge_without_and_with_the_hole_e": [1.61, 1.24], "species'_gain_of_bader_electrons_with_the_hole": 1.24, "correction_for_the_hole's_images_already_included_eV": 0.0}}, {"line": "Br 3d5/2", "atom": "Br2", "which_is": "Br in TiBr4, bonded to Ti, and to 2 Cu of the surface", "atoms_like_it_with_itself": 2, "bond_lengths_ang": {"Ti": [2.56], "surface Cu": [2.67, 2.67]}, "height_over_the_clean_face's_outermost_heavy_atom_ang": 2.4, "binding_energy_eV": {"r²SCAN": 69.04, "RPBE": 69.1, "PBEsol": 69.07}, "shifts": [{"from": "free TiBr4's Br bonded to Ti", "eV": {"r²SCAN": -2.15, "RPBE": -2.24, "PBEsol": -2.05}, "initial-state_part_in_r²SCAN_eV": 0.23, "final-state_part_in_r²SCAN_eV": -2.38}], "in_r²SCAN": {"bader_charge_without_and_with_the_hole_e": [-0.53, -0.02], "species'_gain_of_bader_electrons_with_the_hole": 0.65, "correction_for_the_hole's_images_already_included_eV": -0.01}}, {"line": "Br 3d5/2", "atom": "Br3", "which_is": "Br in TiBr4, bonded to Ti, and to Cu of the surface", "atoms_like_it_with_itself": 2, "bond_lengths_ang": {"Ti": [2.5], "surface Cu": [2.53]}, "height_over_the_clean_face's_outermost_heavy_atom_ang": 2.7, "binding_energy_eV": {"r²SCAN": 68.87, "RPBE": 68.94, "PBEsol": 68.9}, "shifts": [{"from": "free TiBr4's Br bonded to Ti", "eV": {"r²SCAN": -2.32, "RPBE": -2.4, "PBEsol": -2.22}, "initial-state_part_in_r²SCAN_eV": -0.06, "final-state_part_in_r²SCAN_eV": -2.26}], "in_r²SCAN": {"bader_charge_without_and_with_the_hole_e": [-0.53, 0.0], "species'_gain_of_bader_electrons_with_the_hole": 0.67, "correction_for_the_hole's_images_already_included_eV": -0.02}}, {"line": "Cu 2p3/2", "atom": "Cu4", "which_is": "surface Cu bonded to 9 Cu, and to Br and Ti of the species", "atoms_like_it_with_itself": 2, "bond_lengths_ang": {"Cu": "2.52 to 2.61", "species Br": [2.53], "species Ti": [3.19]}, "height_over_the_clean_face's_outermost_heavy_atom_ang": 0.1, "binding_energy_eV": {"r²SCAN": 932.65, "RPBE": 932.65, "PBEsol": 932.65}, "shifts": [{"from": "the substrate's own line", "eV": {"r²SCAN": -0.16, "RPBE": -0.16, "PBEsol": -0.16}, "initial-state_part_in_r²SCAN_eV": -0.2, "final-state_part_in_r²SCAN_eV": 0.04}], "in_r²SCAN": {"bader_charge_without_and_with_the_hole_e": [0.09, 0.6], "correction_for_the_hole's_images_already_included_eV": 0.0}}, {"line": "Cu 2p3/2", "atom": "Cu5", "which_is": "surface Cu bonded to 9 Cu, and to Br of the species", "atoms_like_it_with_itself": 4, "bond_lengths_ang": {"Cu": "2.50 to 2.58", "species Br": [2.67]}, "height_over_the_clean_face's_outermost_heavy_atom_ang": 0.0, "binding_energy_eV": {"r²SCAN": 932.63, "RPBE": 932.63, "PBEsol": 932.62}, "shifts": [{"from": "the substrate's own line", "eV": {"r²SCAN": -0.17, "RPBE": -0.18, "PBEsol": -0.19}, "initial-state_part_in_r²SCAN_eV": -0.34, "final-state_part_in_r²SCAN_eV": 0.17}], "in_r²SCAN": {"bader_charge_without_and_with_the_hole_e": [0.08, 0.58], "correction_for_the_hole's_images_already_included_eV": 0.0}}, {"line": "Cu 2p3/2", "atom": "Cu6", "which_is": "surface Cu bonded to 9 Cu, and to Ti of the species", "atoms_like_it_with_itself": 1, "bond_lengths_ang": {"Cu": "2.37 to 2.55", "species Ti": [2.32]}, "height_over_the_clean_face's_outermost_heavy_atom_ang": -0.2, "binding_energy_eV": {"r²SCAN": 933.23, "RPBE": 933.22, "PBEsol": 933.21}, "shifts": [{"from": "the substrate's own line", "eV": {"r²SCAN": 0.43, "RPBE": 0.41, "PBEsol": 0.4}, "initial-state_part_in_r²SCAN_eV": 0.72, "final-state_part_in_r²SCAN_eV": -0.29}], "in_r²SCAN": {"bader_charge_without_and_with_the_hole_e": [-0.35, 0.1], "correction_for_the_hole's_images_already_included_eV": 0.0}}], "agreement_of_the_functionals": {"shifts_whose_sign_they_agree_on": 6, "shifts_whose_sign_they_disagree_on": 0, "their_mean_span": "0.13 eV, or 8% of the shifts' mean size"}, "clean_face's_top_atoms'_binding_energies_in_r²SCAN_eV": ["Cu bonded to 9 Cu, 0.0 Å deep: 932.48", "Cu bonded to 12 Cu, 2.0 Å deep: 932.77"], "structure": {"about": "In Å, with z along the outward normal. The atoms with lines are numbered, and the rest of the species and the slab's nearest atoms follow.", "cell_ang": [[10.07, 0.0, 0.0], [-5.035, 8.721, 0.0], [0.0, 0.0, 19.0]], "atoms": ["Ti1 0.00 0.00 0.00", "Br2 -2.20 1.27 0.29", "Br3 1.22 2.11 0.56", "Cu4 -1.28 -2.16 -1.97", "Cu5 -1.30 2.20 -2.05", "Cu6 -0.02 0.01 -2.32", "Br 2.21 -1.28 0.27", "Br -1.22 -2.12 0.56", "Cu -0.01 -1.49 -4.16", "Cu -1.29 0.74 -4.18", "Cu 1.28 0.75 -4.16", "Cu -2.54 4.37 -2.13", "Cu -2.52 2.90 -4.13", "Cu 0.00 2.89 -4.08", "Cu -2.56 0.03 -2.05", "Cu 1.25 -2.18 -2.07", "Cu 1.24 2.18 -1.97", "Cu -0.02 4.38 -2.10", "Cu -3.81 -2.18 -2.10", "Cu -2.55 -4.34 -2.12", "Cu -3.83 2.21 -2.11", "Cu -0.03 -4.36 -2.11", "Cu -2.50 -1.44 -4.08", "Cu 2.51 0.01 -2.07", "Cu -1.28 -3.62 -4.11", "Cu 3.78 -2.19 -2.10", "Cu 2.50 -1.45 -4.13", "Cu -3.78 0.73 -4.13", "Cu -1.27 5.09 -4.13"]}, "run_times": ["the ground state of a slab in VASP, in PBEsol and then RPBE and then r²SCAN (69 atoms): 1,441 s on 16 vCPUs (AMD EPYC).", "a core hole of a slab in VASP, in PBEsol and then RPBE and then r²SCAN, 6 runs (69 atoms): 1,513 to 2,580 s each on 16 vCPUs (AMD EPYC, Intel Xeon)."]}